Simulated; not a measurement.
{"formula": "Ag2HgSiSe2S2", "space_group": "Fmm2", "property": "point defect", "of": {"defect": "S vacancy"}, "method": {"name": "DD-RSH-CAM supercell at one k-point, with the atoms held where r²SCAN left them after a search in PBEsol, and corrected for its size", "program": "VASP 6.6.1, with our DFT code for the band gap and the permittivities, and pydefect 0.10.1 for the correction", "known_error": "Seven anion vacancies' levels were 0.2 eV from measured ones on average."}, "notes": ["Charges from +2 to 0 were calculated, in a supercell of 48 atoms whose images lie 10.9 Å apart. There, at one mean-value k-point, away from Γ, VASP relaxed seven defect structures with PBEsol, and then, with r²SCAN, the best at each charge that the defect held. A relaxation stops, often at its first step in the second functional, once it is predicted to gain under 4 meV more in the first or 8 meV in the second, and that gain is counted. One that runs out of steps may have up to 50 meV left. The size correction (after Kumagai and Oba) uses a static permittivity taken as 10.2 to 18.2 by axis. In our DFT code's perturbation theory with r²SCAN a polar vibration is too near zero in frequency to fix the permittivity, and that vibration is taken as real and very soft.", "VASP then ran DD-RSH-CAM on three of the defect's structures and on the perfect cell, with the atoms held. Those are the states that were stable in r²SCAN or might become so, and the hybrid hasn't tested any other charge. The valence-band top is the perfect cell's highest level, moved by r²SCAN's step from its k-point to the true top, and the gap of 1.4 eV is DD-RSH-CAM's by our DFT code. These values leave out spin–orbit coupling, which hardly changes the ground state's gap. DD-RSH-CAM's share of exact exchange falls from 100% at short range to 13% at long range, which is the inverse of the crystal's electronic permittivity, and is half way between at 0.4 Å.", "Only the nearest neighbours are listed, so longer bonds may be left out.", "The remaining notes are on the crystal's structure and ground state.", "r²SCAN puts Cu's and Ag's filled d levels too high, so such a compound's gap is typically 0.6 to 1.1 eV too narrow, and can close."], "caution": "Some of these results are doubtful; see the notes after them.", "structure": {"cell": {"a": 8.013, "b": 8.198, "c": 11.757}, "sites": [["Ag", "8b", 0.25, 0.25, 0], ["Hg", "4a", 0, 0, 0.2456], ["Si", "4a", 0, 0, 0.7285], ["Se", "8c", 0, 0.2166, 0.8525], ["S", "8d", 0.2166, 0, 0.6229]], "relaxed_in": "r²SCAN", "starting_structure": "a calculated one from the Open Quantum Materials Database"}, "values": {"host_band_gap_eV": 1.36, "stable_charges": [2, 0], "further_charges_may_be_stable": true, "transition_levels": [{"charges": "+2/0", "above_valence_band_eV": 0.73, "below_conduction_band_eV": 0.63}]}, "ground_state": {"method": "r²SCAN", "program": "our DFT code", "energy_above_hull_meV_per_atom": 41, "magnetic_order": "none"}, "notes_on_the_results": {"notes": ["As the Fermi level rises through the gap, the defect's charge goes from +2 to 0. (+2/0) lies 0.73 eV above the valence-band top and 0.63 eV below the conduction-band bottom. It takes more than one electron at once (negative U), and there the charge +1 lies 0.54 eV higher. No negative state was found to be stable in the gap.", "Counting from the valence-band top, the study from r²SCAN's energies, in HSE06's gap of 1.1 eV, has (+2/0) at 0.42 eV. That puts (+2/0) 0.64 eV below HSE06's conduction-band bottom.", "At a charge of +2, its nearest Si (at first 2.13 Å away) moves about 0.75 Å outwards, and its 2 nearest Ag (at first 2.52 Å away) move about 0.85 Å outwards. At a charge of 0, one Ag atom nearby moves 1.1 Å towards the site, and then has 1 S at 2.62 Å, 1 Si at 2.63 Å, 1 Ag at 2.72 Å and 2 Se at 3.13 to 3.18 Å, while one other Ag atom moves 1.1 Å towards the site.", "No run was made at a negative charge, since the search stops where PBEsol shows no level of the defect's own for more electrons, so such a state isn't ruled out."]}, "run_times": {"this_property": ["Our DFT code, r²SCAN DFPT permittivity and Born charges with their ground state (8 atoms, 200 k-points, further k-points of its own for the field's response): 72 s on 16 vCPUs (AMD EPYC).", "Our DFT code, RPA@r²SCAN dielectric matrix at one q-point with its ground state (8 atoms, 4 k-points, 805 empty bands, 150 eV screening cutoff): 29 s on 16 vCPUs (AMD EPYC).", "Our DFT code, DD-RSH-CAM single point (8 atoms, 75 k-points): 54 s on 16 vCPUs (AMD EPYC).", "Our DFT code, DD-RSH-CAM's screened stand-in single point with band energies (8 atoms, 75 k-points, bands at 3 k-points): 2.3 min on 16 vCPUs (AMD EPYC).", "Our DFT code, r²SCAN single point (8 atoms, 4×4×4 k-mesh): 10 s on 4 vCPUs (AMD EPYC).", "Our DFT code, HSE06 single point with band energies (8 atoms, 75 k-points, bands at 3 k-points): 77 s on 16 vCPUs (AMD EPYC).", "Our DFT code, r²SCAN single point with band energies (8 atoms, 5×5×5 k-mesh, bands at 4 k-points): 13 s on 4 vCPUs (AMD EPYC).", "Our DFT code, r²SCAN DFPT Γ-point phonons, permittivity and Born charges with their ground state (8 atoms, 200 k-points, further k-points of its own for the field's response): 97 s on 16 vCPUs (AMD EPYC).", "Our DFT code, r²SCAN DFPT Γ-point phonons with their ground state (8 atoms, 864 k-points): 1.8 min on 16 vCPUs (AMD EPYC).", "pydefect, finite-size charge corrections, 8 runs: 2 to 4 s each on 4 vCPUs (AMD EPYC), summing to 22 s.", "Its runs, timed or not, include those on the perfect crystal, and the semilocal search for the defect's structures."]}}